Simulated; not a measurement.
{"formula": "Sr2PdPtO6", "space_group": "R-3", "property": "lattice thermal conductivity", "of": {"temperature_K": 300}, "method": {"name": "the phonons' Boltzmann equation with three-phonon, four-phonon and isotope scattering, and wave-like tunnelling between branches, on forces from r²SCAN", "program": "The DFT code, phono3py 4.13 and FourPhonon 1.3, with our own scripts for the force constants", "known_error": "In our tests near 300 K, some in PBEsol, crystals that were too anharmonic for this method or had imaginary modes came out at 0.3 to 4 times the measured value."}, "notes": ["Pd and Pt are ordered here on sites with like surroundings, over which a real sample may mix them at random. The conductivity is the ordered model's. Scattering by disorder is left out, so the disordered alloy's may be several times lower, above all where it mixes unlike masses.", "Wavevectors q are in the reciprocal axes of the conventional cell.", "The values leave out spin–orbit coupling."], "caution": "Some of these results are doubtful; see the notes after them.", "structure": {"cell": {"a": 5.715, "c": 13.176}, "sites": [["Sr", "6c", 0, 0, 0.2501], ["Pd", "3a", 0, 0, 0], ["Pt", "3b", 0, 0, 0.5], ["O", "18f", 0.0026, 0.4229, 0.2498]], "relaxed_in": "r²SCAN", "starting_structure": "a calculated one from the Alexandria database"}, "values": {"conductivity_W_per_m_K": null}, "ground_state": {"method": "r²SCAN", "program": "dft", "energy_above_hull_meV_per_atom": 55, "magnetic_order": "none"}, "notes_on_the_results": {"notes": ["The conductivity isn't settled, since at 300 K the calculated widths of its phonons are on average 59.6% of their frequencies, counting none as over 100%, and we trust this perturbation theory only up to 8%. Without four-phonon scattering, whose calculated rates are unsure once they are so high, the mean width would be 25.2%. The fitted force constants give no imaginary phonon.", "The solution itself came to 0.43 W/(m K), as a mean over directions. That and the figures below may be far off, and count as no values. In our tests, crystals that were too anharmonic mostly came out at 0.4 to 0.9 times their measured conductivities, but CuI at 4 times. The force constants were fitted to the forces in 142 randomly displaced supercells, with Born charges found by perturbation theory with r²SCAN.", "By direction, the solution came to 0.47 W/(m K) in the plane of a and b, and 0.37 along c.", "The heat capacity is 2.74 MJ/(m³ K). In displacements as large as classical thermal motion's, the cubic forces are 18% of the harmonic ones. The strongest bonds set that figure, which says little of a loosely held atom. Over all the modes, most of which carry little heat, the phonons' widths are on average 59.6% of their frequencies, and would be 25.2% without four-phonon scattering. Four-phonon collisions make 48% of the scattering of those that carry the heat.", "Half of the heat is carried by phonons below 249 cm⁻¹, and nine tenths below 465, in a spectrum that reaches 612 and whose widest gap runs from 255 to 354. Half is carried by free paths of over 0.31 nm, in modes that hold 6.8% of the heat capacity. Half is carried by phonons that are faster than 1.6 km/s, and half by those that live longer than 0.23 ps. These medians follow whichever modes still carry the heat, so more scattering can raise them.", "By frequency, in steps of 50 cm⁻¹ from zero, the shares of the heat are 8, 8, 7, 8, 20, 2, 0, 8, 24 and 11%, with 5% above 500. By branch, counted from the lowest at each wavevector, the first 6 carry 2, 9, 3, 1, 1 and 1%, and the other 24 together 82%.", "These are the 8 modes with the largest shares of the heat on this mesh of 1,215 wavevectors, each with its number of equivalent wavevectors, its frequency, speed and lifetime, and their joint share: branch 2 at q = (0, 1/9, 1/5), ×6, 28 cm⁻¹, 3.0 km/s, 0.58 ps, 1.2%; branch 2 at q = (1/9, 0, 0), ×6, 23 cm⁻¹, 2.9 km/s, 0.41 ps, 1.1%; branch 3 at q = (1/9, 0, 0), ×6, 43 cm⁻¹, 5.5 km/s, 0.08 ps, 0.7%; branch 2 at q = (0, 0, 1/5), ×2, 15 cm⁻¹, 2.8 km/s, 0.88 ps, 0.5%; branch 1 at q = (0, 0, 1/5), ×2, 15 cm⁻¹, 2.8 km/s, 0.88 ps, 0.5%; branch 2 at q = (1/9, 0, 1/5), ×6, 26 cm⁻¹, 2.6 km/s, 0.27 ps, 0.5%; branch 2 at q = (1/9, 0, 2/5), ×6, 38 cm⁻¹, 2.9 km/s, 0.24 ps, 0.4%; branch 18 at q = (5/9, −1/3, 1), ×6, 239 cm⁻¹, 2.3 km/s, 0.42 ps, 0.3%. The modes nearest Γ also stand for the longer waves that the mesh misses, so their shares, and those of the lowest frequencies, depend on the mesh. The four-phonon rates are sampled at random, so the lifetime and share of a mode that is scattered mostly that way can be far off.", "It would be 51% higher without four-phonon scattering, the same with one isotope of each element, and the same by relaxation times, which treat every collision as resisting the flow. Tunnelling between modes gives 75% of it, or 0.33 W/(m K), which is left out of the shares of the heat above. In grains of 100 nm, whose walls scatter every phonon, it is 0.43 W/(m K), or 100% as much. That includes 0.33 W/(m K) of tunnelling, which was calculated again with the walls' scattering added to the modes' widths. Of the heat in those grains, tunnelling aside, half is carried below 249 cm⁻¹ and nine tenths below 465, and the lowest three branches carry 15%. With tunnelling, the conductivity within such a grain is 0.47 W/(m K) along a, 0.47 along b and 0.37 along c. Tunnelling isn't calculated again for the mean values without four-phonon scattering and with one isotope of each element, but is held at 0.33 W/(m K).", "By the fitted force constants, the lowest optical mode at Γ is 68 cm⁻¹, with 89% of its kinetic energy on O and 11% on Sr; and the lowest mode of the waves that double the cell, at q = (1/2, 0, 1/2), is 62 cm⁻¹, with 92% of its kinetic energy on O. A mode can be low because its atoms are heavy, so these shares needn't show which atom is held most loosely.", "At 300 K its phonons are strongly damped. Heat then also shifts their frequencies, which is left out, and can change the value by a third or more.", "A separate calculation of its harmonic spectrum, by frozen waves, found no imaginary mode at its own wavevectors.", "The remaining notes are on the crystal's structure and ground state.", "The crystal's relaxation began in space group R3 with 10 atoms in the primitive cell, and ended within 0.03 Å of the higher symmetry of space group R-3.", "In r²SCAN, a gap as narrow as this crystal's is often half the real one, or less."]}, "run_times": {"this_property": ["Drawing of randomly displaced supercells: 2 s on 4 vCPUs (AMD EPYC).", "r²SCAN single point, 146 runs: from 7 s (30 atoms, 50 k-points) to 97 s (50 atoms, 98 k-points) on 16 vCPUs, summing to 74 min.", "r²SCAN DFPT permittivity and Born charges with their ground state (10 atoms, 7×7×7 k-mesh, further k-points of its own for the field's response): 1.9 min on 16 vCPUs (Intel Xeon).", "phono3py and FourPhonon, phonon Boltzmann transport with three-phonon scattering and randomly sampled four-phonon processes, after a fit of force constants to given forces (10 atoms, 1,215 three-phonon q-points): 3.9 min on 16 vCPUs (AMD EPYC).", "Together these used 21 vCPU-hours."]}}